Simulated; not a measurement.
{"formula": "In2TiF6", "space_group": "P-3m1", "property": "refractive index and optical absorption", "method": {"name": "r²SCAN+U by independent particles, moved to HSE06's gap, without excitons, local fields, phonons or spin–orbit coupling", "program": "dft", "known_error": "In our tests on 54 crystals with direct gaps over 1.2 eV, it missed the refractive index measured below the gap by 3% on average, while Abbe numbers were about a quarter too high, and absorption near the edge was often only half the measured."}, "notes": ["The onsets share the error of HSE06's gap. We have no test on such crystals, and in our tests on other compounds of early transition metals HSE06 was usually wider than the measured gap, mostly an edge of absorption, by 0.4 to 1.0 eV.", "The remaining notes are on the crystal's structure and ground state.", "In our tests on five chlorides and bromides, the gap in r²SCAN with a U was up to 1.5 eV too narrow. We have tested no fluoride, whose gap may be several eV too narrow."], "values": {"refractive_index_at_long_wavelengths": 1.93, "electronic_permittivity": 3.71, "refractive_index_at_589_nm": 2.01, "refractive_index_at_589_nm_by_polarisation": {"across c": 2.04, "along c": 1.95}, "birefringence_at_long_wavelengths": 0.07, "birefringence_at_589_nm": 0.092, "abbe_number": 15, "onset_of_direct_absorption_at_1_per_μm_eV": 3.55, "onset_above_band_gap_eV": 0.0, "onset_of_direct_absorption_at_10_per_μm_eV": 3.59, "direct_absorption_at_589_nm_per_μm": 0, "efficiency_of_an_ideal_solar_cell_0.5_μm_thick_by_direct_absorption_percent": 1.1}, "structure": {"cell": {"a": 5.934, "c": 4.759}, "sites": [["In", "2d", "1/3", "2/3", 0.3719], ["Ti", "1a", 0, 0, 0], ["F", "6i", 0.151, 0.849, 0.7764]], "relaxed_in": "r²SCAN+U (U = 1.4 eV on Ti)", "starting_structure": "a calculated one, made by putting other elements into a structure from the Materials Project or the Crystallography Open Database and relaxing it with the learned potential PET-OMat"}, "ground_state": {"method": "r²SCAN+U", "program": "dft", "energy_above_hull_meV_per_atom": 41, "magnetic_order": "none"}, "notes_on_the_results": {"notes": ["Every transition is moved up by 0.69 eV, which makes the least direct gap 3.55 eV, as in HSE06. That is also its band gap.", "The transition across r²SCAN+U's least direct gap, at Γ, is weak: its Kane energy 2|p|²/m is 0.47 eV, as a mean over polarisations (0.62 across c and 0.15 along c). That is summed over the 3 transitions within about 0.03 eV of the lowest. The first transition at that point whose mean Kane energy is 1 eV or more lies 1.92 eV higher. But absorption is strong just above that gap, so the transition across the least direct gap doesn't describe the edge.", "Up to 11 eV, the mean ε₂, smoothed by 0.1 eV, has 5 peaks, of which the lowest in energy and the most prominent are 2.2 at 3.7 eV, 8.8 at 5.5 eV, 6.8 at 7.0 eV and 3.7 at 8.5 eV.", "The remaining notes are on the crystal's structure and ground state.", "Another structure of this formula, one from Alexandria in space group C2/m, lies 24 meV per atom below the crystal."]}, "run_times": {"this_property": ["HSE06 single point with band energies (9 atoms, 80 k-points, bands at 5 k-points): 15 s on 16 vCPUs (AMD EPYC).", "r²SCAN+U single point with independent-particle optics, 2 runs (9 atoms, 384 k-points): 15 s (1 k-point for the optics, 21 empty bands) and 5.9 min (36 empty bands, k·p interpolation between the k-points) on 4 vCPUs (AMD EPYC).", "Together these used 29 vCPU-minutes."]}}